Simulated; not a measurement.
{"material": "Pnma NiGe(101) on P2₁/m Ir₄Si₅(001)", "family": "joints between two conductors", "design": {"substrate": "Ir4Si5", "film": "NiGe", "fit": 1}, "method": "One abrupt interface between two stoichiometric slabs in vacuum, at 0 K, with the film strained to the substrate. Each crystal was relaxed beforehand in r²SCAN+rVV10 in VASP. The learned potential PET-MAD ranked its faces and endings, and with D3 chose the arrangement, and but for a ferromagnet set the film's thinning and inner displacements and each slab's far face, which DFT holds as they are. r²SCAN+rVV10 in our DFT code (PAW, 480 eV, dipole correction) relaxed up to 6 Å on each side of the interface, and the same atoms of each slab alone, for up to three pairs of endings. The values are those of the pair with the highest work of separation less what its two cuts cost in the potential.", "check_against_measurements": {"summary": "The works were compared with published values for 30 pairs. The 6 pairs of solid elements, whose values rest on estimated surface energies, were 0.27 J/m² off (root mean square), but the 24 of a metal on a carbide, nitride or boride, mostly measured as liquid drops and then raised by 28% (the median by which the solid metals' calculated surface energies exceed their liquids' measured surface tensions), were 1.3 J/m² too high on average, and their differences hardly beat predicting none (1.15 against 1.26 J/m²). The work functions of 41 faces, nearly all of elements, were 0.31 eV off, and 0.11 eV too low on average. Works between other compounds, and the distance, are unchecked. About a fifth of the library was added after this comparison: most of its magnets, ordered alloys and semimetals, every crystal of over 24 atoms, and those with Pr, Nd or a noble gas.", "properties": {"work of separation": {"bar": "missed, with an error in a change of 1.18 J/m², against a bar of 0.45 and 1.44 for predicting no change", "least_change_taken_as_resolved": "1.45 J/m²"}, "contact potential": {"bar": "missed, with an error in a change of 0.41 eV, against a bar of 0.30 and 0.82 for predicting no change", "least_change_taken_as_resolved": "0.45 eV"}}}, "known_limit": "Where a line on other endings gives only their values, their warnings weren't printed. Such an ending may have a field, charge in its bands, next to no gap or rearranged atoms, as about half of those in a test of junctions did.", "warnings": ["Nothing tests whether the two crystals would react, or whether this interface could be grown. Other faces, endings or oxygen contents can give very different values."], "substrate": {"formula": "Ir4Si5", "space_group": "P2_1/m", "lattice_lengths_A": [5.893, 3.611, 12.346], "face": "(001)", "cells_in_the_ending": 1, "outer_planes_before_relaxing": "Si, Si at 1.0 Å, Ir₂ at 1.6 Å, Si at 2.7 Å", "bare_work_function_eV": 4.31}, "film": {"formula": "NiGe", "space_group": "Pnma", "lattice_lengths_A": [5.315, 3.426, 5.777], "face": "(101)", "cells_in_the_ending": 1, "outer_planes_before_relaxing": "Ni₂Ge, Ge at 0.8 Å, Ge at 1.6 Å, Ni₂Ge at 2.4 Å", "bare_work_function_eV": 4.72}, "fit": "4 cells of NiGe(101) on 5 of Ir₄Si₅(001), with [010] along [1-10], in 106.4 Å² and 186 atoms; the film is strained by +2.8% and −3.8% in the plane and +0.2% along its normal", "values": {"work_of_separation_J_per_m2": 2.86, "shortest_distance_across_A": 2.16, "contact_potential_eV": 0.4}, "standard_errors": {"work_of_separation_J_per_m2": 0.13, "contact_potential_eV": 0.41, "shortest_distance_across_A": 0.05}, "definitions": {"work_of_separation_J_per_m2": "The energy to part the interface into two relaxed slabs, with the film still strained.", "shortest_distance_across_A": "The shortest distance between an atom of the substrate and one of the film.", "contact_potential_eV": "The film's work function less the substrate's, on the bare faces that join.", "standard_errors": "Rough allowances for tied endings, a field in a slab or charge in r²SCAN's bands. They aren't statistical, and leave out the method's own error."}, "search": ["the learned potential PET-MAD, with D3's dispersion, relaxed 96 placings of 6 pairs of endings, and has a work of separation of 3.06 J/m² for this one", "Ir₄Si₅ ends, before relaxing and in one cell of its face, in Si, Si at 1.0 Å, Ir₂ at 1.6 Å, Si at 2.7 Å", "NiGe ends, before relaxing and in one cell of its face, in Ni₂Ge, Ge at 0.8 Å, Ge at 1.6 Å, Ni₂Ge at 2.4 Å"], "other_endings": ["in the same DFT with Ir₄Si₅ ending in Ir, Si at 0.3 Å, Si at 1.1 Å, Si at 2.1 Å, which ranks 0.02 J/m² behind: contact potential −0.42 eV and work of separation 3.01 J/m²", "in the same DFT with Ir₄Si₅ ending in Si, Ir at 0.3 Å, Ir at 1.5 Å, Si at 1.9 Å and NiGe ending in Ge, Ni₂Ge at 0.8 Å, Ni₂Ge at 2.3 Å, which ranks 0.11 J/m² behind: contact potential +0.20 eV and work of separation 2.61 J/m²", "another pair of endings ties with the first, in this ranking or in the potential's alone, so its values could have come first"], "bonding": "shortest distance across 2.16 Å (Ni–Si, the film's atom first); contacts within 1.17 times their covalent radii and 0.7 Å of both atoms' shortest: Ni–Si 16.0 per nm² at 2.16–2.72 Å, Ge–Si 7.5 per nm² at 2.33–2.68 Å, Ni–Ir 6.6 per nm² at 2.66–2.89 Å, Ge–Ir 1.9 per nm² at 2.87–2.99 Å", "structure": {"cell_A": [[3.611, 5.893, 0.0], [-14.446, 5.893, 0.0], [0.0, 0.0, 35.84]], "symbols": "Si Ir Ir Si Si Si Ir Ir Si Si Ir Ir Si Si Ir Ir Si Si Si Ir Ir Si Si Si Ir Ir Si Si Ir Ir Si Si Ir Ir Si Si Si Ir Ir Si Si Si Ir Ir Si Si Ir Ir Si Si Ir Ir Si Si Si Ir Ir Si Si Si Ir Ir Si Si Ir Ir Si Si Ir Ir Si Si Si Ir Ir Si Si Si Ir Ir Si Si Ir Ir Si Si Ir Ir Si Si Ni Ni Ge Ge Ge Ge Ni Ni Ni Ni Ge Ge Ge Ge Ni Ni Ni Ni Ge Ge Ge Ge Ni Ni Ni Ni Ge Ge Ge Ge Ni Ni Ni Ni Ge Ge Ge Ge Ni Ni Ni Ni Ge Ge Ge Ge Ni Ni Ni Ni Ge Ge Ge Ge Ni Ni Ni Ni Ge Ge Ge Ge Ni Ni Ni Ni Ge Ge Ge Ge Ni Ni Ni Ni Ge Ge Ge Ge Ni Ni Ni Ni Ge Ge Ge Ge Ni Ni Ni Ni Ge Ge Ge Ge Ni Ni", "substrate_atoms": 90, "positions_from_the_learned_potential_A": [[-8.13, 6.39, 6.59], [-9.93, 10.85, 6.95], [-8.13, 8.35, 8.02], [-9.93, 6.82, 8.36], [-9.93, 10.03, 9.11], [-8.12, 7.34, 10.13], [-9.93, 6.02, 10.7], [-8.13, 9.6, 10.74], [-9.93, 8.31, 11.81], [-11.75, 5.27, 12.58], [-9.97, 6.56, 13.55], [-8.13, 8.89, 13.44], [-9.98, 10.16, 14.33], [-8.11, 7.16, 15.13], [-9.91, 5.85, 16.37], [-8.2, 9.39, 16.1], [-10.04, 8.13, 16.91], [-11.97, 5.36, 17.38], [-4.51, 6.39, 6.59], [-9.93, 4.96, 6.95], [-4.52, 8.35, 8.02], [-6.32, 6.82, 8.36], [-9.93, 4.14, 9.11], [-4.51, 7.34, 10.13], [-6.32, 6.02, 10.7], [-8.13, 3.71, 10.74], [-6.32, 8.31, 11.81], [-8.12, 5.33, 12.58], [-6.29, 6.58, 13.43], [-4.5, 8.98, 13.49], [-9.94, 4.3, 14.42], [-4.42, 7.41, 15.26], [-6.19, 6.02, 16.09], [-8.05, 3.75, 16.26], [-6.26, 8.33, 17.01], [-7.86, 5.93, 17.73], [-0.9, 6.39, 6.59], [-6.32, 4.96, 6.95], [-4.52, 2.45, 8.02], [-2.71, 6.82, 8.36], [-6.32, 4.14, 9.11], [-0.9, 7.34, 10.13], [-2.71, 6.02, 10.7], [-4.52, 3.71, 10.74], [-2.71, 8.31, 11.81], [-4.47, 5.31, 12.59], [-2.69, 6.62, 13.51], [-4.45, 3.08, 13.54], [-6.27, 4.32, 14.39], [-0.79, 7.3, 15.28], [-2.63, 6.09, 16.24], [-4.36, 3.63, 16.35], [-2.65, 8.37, 17.07], [-4.51, 5.63, 17.65], [-11.74, 6.39, 6.59], [0.9, 4.96, 6.95], [-11.74, 8.35, 8.02], [-13.54, 6.82, 8.36], [0.9, 4.14, 9.11], [-11.74, 7.34, 10.13], [-13.54, 6.02, 10.7], [-11.74, 9.6, 10.74], [0.9, 2.41, 11.81], [2.68, 5.26, 12.58], [-13.57, 6.54, 13.47], [-11.79, 8.88, 13.49], [0.89, 4.32, 14.4], [-11.84, 7.11, 15.21], [-13.82, 5.9, 16.17], [-11.9, 9.31, 16.22], [0.73, 2.25, 17.1], [2.72, 5.12, 17.78], [-0.9, 0.5, 6.59], [-2.71, 4.96, 6.95], [-0.9, 2.45, 8.02], [0.9, 6.82, 8.36], [-2.71, 4.14, 9.11], [-0.9, 1.44, 10.13], [0.9, 6.02, 10.7], [-0.9, 3.71, 10.74], [-2.71, 2.41, 11.81], [-0.91, 5.32, 12.57], [0.9, 6.58, 13.49], [-0.92, 3.07, 13.46], [-2.68, 4.39, 14.47], [-0.97, 1.45, 15.16], [1.02, 5.93, 16.24], [-0.94, 3.66, 16.19], [-2.58, 2.26, 17.17], [-0.82, 5.42, 17.78], [-11.73, 8.66, 29.09], [-1.33, 3.5, 29.04], [-9.91, 7.28, 29.25], [0.89, 4.14, 28.56], [-12.81, 7.29, 27.61], [-10.22, 5.59, 26.95], [-10.64, 7.92, 26.8], [-0.21, 2.75, 26.78], [-8.81, 6.71, 25.33], [-12.82, 7.41, 25.27], [1.18, 3.89, 25.22], [-10.68, 8.06, 24.5], [-9.9, 5.35, 23.67], [0.81, 2.19, 23.08], [0.38, 4.54, 22.89], [-11.75, 6.72, 22.86], [-12.31, 9.09, 21.39], [-9.91, 5.49, 21.28], [-10.37, 7.89, 21.27], [0.32, 4.6, 20.51], [1.15, 1.96, 19.61], [-10.66, 6.3, 19.13], [-11.1, 8.67, 18.93], [-0.82, 3.17, 18.8], [-3.61, 7.19, 29.09], [-7.65, 7.92, 29.04], [-1.78, 5.81, 29.25], [-5.43, 8.56, 28.56], [-4.68, 5.82, 27.61], [-2.09, 4.12, 26.95], [-2.51, 6.45, 26.8], [-6.53, 7.17, 26.78], [-0.68, 5.24, 25.33], [-4.7, 5.94, 25.27], [-5.14, 8.31, 25.22], [-2.55, 6.59, 24.5], [-1.75, 3.86, 23.76], [-5.51, 6.54, 22.98], [-5.95, 8.93, 22.95], [-3.63, 5.23, 22.89], [-4.07, 7.72, 21.43], [-1.77, 3.96, 21.47], [-2.23, 6.32, 21.27], [-5.97, 9.05, 20.64], [-5.17, 6.36, 19.85], [-2.65, 4.43, 19.35], [-2.86, 6.77, 18.85], [-7.02, 7.69, 19.06], [-13.54, 5.72, 29.09], [0.48, 6.45, 29.04], [-8.1, 10.23, 29.25], [-0.91, 1.2, 28.56], [-11.0, 10.24, 27.61], [-8.41, 8.54, 26.95], [-8.83, 10.87, 26.8], [1.6, 5.7, 26.78], [-7.0, 9.66, 25.33], [-11.02, 10.36, 25.27], [-0.63, 0.94, 25.22], [-12.48, 5.11, 24.5], [-8.08, 8.25, 23.71], [2.63, 5.1, 23.02], [-1.43, 1.57, 22.93], [-9.96, 9.63, 22.89], [-13.97, 6.38, 21.45], [-8.13, 8.38, 21.4], [-8.55, 10.76, 21.38], [-1.42, 1.71, 20.59], [2.92, 4.92, 20.1], [-8.77, 9.12, 18.87], [-13.01, 5.49, 19.27], [1.08, 6.34, 18.89], [-5.41, 4.24, 29.09], [-9.45, 4.97, 29.04], [-3.59, 2.86, 29.25], [-7.23, 5.62, 28.56], [-6.49, 2.87, 27.61], [-0.28, 7.07, 26.95], [-4.32, 3.5, 26.8], [-8.33, 4.22, 26.78], [-2.49, 2.29, 25.33], [-6.5, 2.99, 25.27], [-6.95, 5.36, 25.22], [-4.35, 3.64, 24.5], [0.04, 6.8, 23.74], [-7.3, 3.61, 23.03], [-7.76, 5.95, 22.89], [-5.46, 2.24, 22.89], [-5.96, 4.66, 21.33], [0.06, 6.88, 21.45], [-4.05, 3.37, 21.39], [-7.77, 6.04, 20.52], [-7.08, 3.27, 19.55], [-0.76, 7.56, 19.36], [-4.86, 3.87, 19.06], [-9.06, 4.3, 18.65]], "relaxed_positions_A": [[-8.13, 6.39, 6.59], [-9.93, 10.85, 6.95], [-8.13, 8.35, 8.02], [-9.93, 6.82, 8.36], [-9.93, 10.03, 9.11], [-8.12, 7.34, 10.13], [-9.93, 6.02, 10.7], [-8.13, 9.6, 10.74], [-9.93, 8.31, 11.81], [-11.75, 5.28, 12.58], [-9.97, 6.56, 13.52], [-8.15, 8.9, 13.43], [-9.99, 10.18, 14.33], [-8.12, 7.17, 15.11], [-9.88, 5.82, 16.34], [-8.18, 9.39, 16.09], [-10.0, 8.11, 16.9], [-11.9, 5.35, 17.37], [-4.51, 6.39, 6.59], [-9.93, 4.96, 6.95], [-4.52, 8.35, 8.02], [-6.32, 6.82, 8.36], [-9.93, 4.14, 9.11], [-4.51, 7.34, 10.13], [-6.32, 6.02, 10.7], [-8.13, 3.71, 10.74], [-6.32, 8.31, 11.81], [-8.12, 5.32, 12.59], [-6.29, 6.59, 13.44], [-4.49, 8.97, 13.51], [-9.94, 4.3, 14.37], [-4.42, 7.38, 15.26], [-6.22, 6.03, 16.13], [-8.02, 3.72, 16.28], [-6.27, 8.36, 17.0], [-7.88, 5.9, 17.75], [-0.9, 6.39, 6.59], [-6.32, 4.96, 6.95], [-4.52, 2.45, 8.02], [-2.71, 6.82, 8.36], [-6.32, 4.14, 9.11], [-0.9, 7.34, 10.13], [-2.71, 6.02, 10.7], [-4.52, 3.71, 10.74], [-2.71, 8.31, 11.81], [-4.47, 5.31, 12.61], [-2.68, 6.62, 13.52], [-4.45, 3.07, 13.57], [-6.27, 4.34, 14.4], [-0.79, 7.28, 15.28], [-2.62, 6.05, 16.27], [-4.37, 3.6, 16.38], [-2.65, 8.33, 17.09], [-4.52, 5.6, 17.67], [-11.74, 6.39, 6.59], [0.9, 4.96, 6.95], [-11.74, 8.35, 8.02], [-13.54, 6.82, 8.36], [0.9, 4.14, 9.11], [-11.74, 7.34, 10.13], [-13.54, 6.02, 10.7], [-11.74, 9.6, 10.74], [0.9, 2.41, 11.81], [2.67, 5.27, 12.6], [-13.57, 6.56, 13.47], [-11.78, 8.89, 13.49], [0.89, 4.32, 14.4], [-11.83, 7.13, 15.19], [-13.78, 5.89, 16.21], [-11.85, 9.3, 16.24], [0.77, 2.24, 17.1], [2.74, 5.12, 17.81], [-0.9, 0.5, 6.59], [-2.71, 4.96, 6.95], [-0.9, 2.45, 8.02], [0.9, 6.82, 8.36], [-2.71, 4.14, 9.11], [-0.9, 1.44, 10.13], [0.9, 6.02, 10.7], [-0.9, 3.71, 10.74], [-2.71, 2.41, 11.81], [-0.91, 5.32, 12.59], [0.89, 6.59, 13.5], [-0.93, 3.07, 13.48], [-2.68, 4.39, 14.46], [-0.96, 1.43, 15.17], [1.02, 5.91, 16.25], [-0.91, 3.62, 16.23], [-2.59, 2.25, 17.19], [-0.81, 5.38, 17.79], [-11.71, 8.64, 29.13], [-1.31, 3.48, 29.08], [-9.88, 7.26, 29.29], [0.91, 4.12, 28.61], [-12.79, 7.27, 27.65], [-10.19, 5.57, 26.99], [-10.62, 7.9, 26.84], [-0.19, 2.73, 26.82], [-8.79, 6.69, 25.38], [-12.8, 7.39, 25.32], [1.2, 3.86, 25.26], [-10.65, 8.04, 24.54], [-9.89, 5.34, 23.73], [0.83, 2.16, 23.13], [0.39, 4.51, 22.94], [-11.75, 6.7, 22.88], [-12.27, 9.07, 21.45], [-9.89, 5.47, 21.34], [-10.34, 7.85, 21.29], [0.34, 4.55, 20.55], [1.15, 1.97, 19.65], [-10.65, 6.24, 19.2], [-11.11, 8.6, 18.92], [-0.82, 3.16, 18.85], [-3.59, 7.17, 29.13], [-7.63, 7.9, 29.08], [-1.76, 5.79, 29.29], [-5.41, 8.54, 28.61], [-4.66, 5.79, 27.65], [-2.07, 4.1, 26.99], [-2.49, 6.43, 26.84], [-6.51, 7.15, 26.82], [-0.66, 5.21, 25.38], [-4.68, 5.92, 25.32], [-5.12, 8.28, 25.26], [-2.53, 6.56, 24.54], [-1.74, 3.85, 23.8], [-5.5, 6.53, 23.03], [-5.93, 8.91, 22.97], [-3.63, 5.2, 22.93], [-4.05, 7.7, 21.49], [-1.76, 3.91, 21.51], [-2.22, 6.3, 21.31], [-5.95, 9.0, 20.65], [-5.16, 6.36, 19.9], [-2.65, 4.44, 19.39], [-2.91, 6.78, 18.9], [-7.01, 7.65, 19.07], [-13.52, 5.69, 29.13], [0.5, 6.42, 29.08], [-8.08, 10.21, 29.29], [-0.89, 1.17, 28.61], [-10.98, 10.21, 27.65], [-8.39, 8.52, 26.99], [-8.81, 10.85, 26.84], [1.62, 5.67, 26.82], [-6.98, 9.63, 25.38], [-11.0, 10.34, 25.32], [-0.61, 0.92, 25.26], [-12.46, 5.09, 24.54], [-8.07, 8.24, 23.75], [2.65, 5.09, 23.07], [-1.42, 1.55, 22.96], [-9.94, 9.62, 22.91], [-13.94, 6.35, 21.47], [-8.11, 8.38, 21.44], [-8.53, 10.74, 21.35], [-1.41, 1.67, 20.62], [2.93, 4.89, 20.12], [-8.77, 9.07, 18.87], [-13.03, 5.49, 19.21], [1.07, 6.31, 18.93], [-5.39, 4.22, 29.13], [-9.43, 4.95, 29.08], [-3.56, 2.84, 29.29], [-7.21, 5.59, 28.61], [-6.47, 2.85, 27.65], [-0.26, 7.04, 26.99], [-4.3, 3.48, 26.84], [-8.31, 4.2, 26.82], [-2.47, 2.27, 25.38], [-6.48, 2.97, 25.32], [-6.93, 5.34, 25.26], [-4.33, 3.62, 24.54], [0.06, 6.79, 23.78], [-7.29, 3.6, 23.09], [-7.74, 5.93, 22.91], [-5.45, 2.23, 22.92], [-5.94, 4.64, 21.38], [0.07, 6.83, 21.48], [-4.04, 3.34, 21.4], [-7.76, 6.01, 20.54], [-7.09, 3.27, 19.58], [-0.78, 7.52, 19.4], [-4.86, 3.85, 19.09], [-9.1, 4.28, 18.66]], "largest_force_eV_per_A": 0.077}, "run_times": ["structure search with the learned potential PET-MAD and D3 (186 atoms): 644 s on 16 vCPUs (AMD EPYC).", "r²SCAN+rVV10 relaxation of a slab in our DFT code, 8 runs (90 to 186 atoms): 149 to 1,367 s each on 16 vCPUs (AMD EPYC, Intel Xeon).", "r²SCAN+rVV10 single point of a slab in our DFT code, 3 runs (186 atoms): 204 to 246 s each on 60 vCPUs (AMD EPYC).", "r²SCAN+rVV10 single point of a slab in our DFT code, 5 runs (90 to 96 atoms): 63 to 201 s each on 16 vCPUs (AMD EPYC, Intel Xeon)."]}